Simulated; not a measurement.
{"formula": "C4H14F4N2O2V", "space_group": "P-1", "property": "band gap", "method": {"name": "HSE06, without phonons or spin–orbit coupling", "program": "dft", "known_error": "In our tests on seven magnetic oxides of Ti or V, HSE06's gap was 0.9 to 2.2 eV wider than the measured one."}, "notes": ["Whether the gap is direct is left open, since the calculated cell is nearly 2 copies of a smaller one, whose bands it folds together.", "Excitations within a partly filled d shell can absorb light far below this gap.", "The remaining notes are on the crystal's structure and ground state.", "r²SCAN+rVV10 can choose the wrong magnetic order, or give one to a crystal that really has none."], "caution": "The crystal's structure or ground state is in some doubt; see the notes after the results.", "values": {"band_gap_eV": 4.21, "gap_type": null, "least_direct_gap_eV": null, "sizes_of_the_largest_moments_within_atomic_spheres_μB": {"V": 0.73}}, "structure": {"cell": {"a": 5.568, "b": 8.104, "c": 9.507, "alpha": 97.62, "beta": 99.17, "gamma": 103.74}, "sites": [["N", "2i", 0.0356, 0.2242, 0.4146], ["N", "2i", 0.072, 0.7467, 0.8853], ["H", "2i", 0.0177, 0.4688, 0.3719], ["H", "2i", 0.0495, 0.3711, 0.1109], ["H", "2i", 0.0572, 0.9932, 0.8482], ["H", "2i", 0.0875, 0.8937, 0.5832], ["H", "2i", 0.0795, 0.2845, 0.7955], ["H", "2i", 0.1416, 0.2762, 0.5174], ["H", "2i", 0.1811, 0.7986, 0.9894], ["H", "2i", 0.2086, 0.1243, 0.0923], ["H", "2i", 0.2441, 0.6466, 0.5636], ["H", "2i", 0.2718, 0.3891, 0.9371], ["H", "2i", 0.3094, 0.1044, 0.3566], ["H", "2i", 0.3534, 0.6339, 0.8268], ["H", "2i", 0.3506, 0.3234, 0.3304], ["H", "2i", 0.3836, 0.852, 0.8013], ["V", "2i", 0.4439, 0.7348, 0.2549], ["C", "2i", 0.0755, 0.1331, 0.1634], ["C", "2i", 0.1132, 0.6572, 0.6356], ["C", "2i", 0.2146, 0.1981, 0.3183], ["C", "2i", 0.2527, 0.725, 0.7895], ["O", "2i", 0.1966, 0.7352, 0.3252], ["O", "2i", 0.2316, 0.2846, 0.8645], ["F", "2i", 0.2821, 0.5417, 0.0939], ["F", "2i", 0.2982, 0.0815, 0.624], ["F", "2i", 0.4019, 0.8889, 0.1219], ["F", "2i", 0.4126, 0.4133, 0.6388]], "relaxed_in": "r²SCAN+rVV10", "starting_structure": "a measured one from the Crystallography Open Database"}, "ground_state": {"method": "r²SCAN+rVV10", "program": "dft", "energy_above_hull_meV_per_atom": 85, "band_gap_eV": 1.79, "magnetic_order": "ferromagnetic", "kind_of_order_is_decided_in_this_method": false}, "notes_on_the_results": {"notes": ["The remaining notes are on the crystal's structure and ground state.", "Its volume ends 6% smaller than in the measured structure from which it began. The calculation leaves out thermal and zero-point expansion.", "The magnetic order is undecided, since the lowest states are too close to rank with confidence."]}, "run_times": {"this_property": ["HSE06 single point with band energies (54 atoms, 24 k-points, bands at 4 k-points, spin-polarised): 1.9 min on 16 vCPUs (Intel Xeon)."]}}